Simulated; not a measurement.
{"formula": "Pt4GeSi", "space_group": "P4/mmm", "property": "band gap", "method": {"name": "HSE06, without phonons or spin–orbit coupling", "program": "dft", "known_error": "In our tests HSE06 closed several narrow gaps, of up to 0.3 eV, and an optical one of 0.75 eV. A zero can also be false where the real crystal has a lower symmetry."}, "structure": {"cell": {"a": 3.953, "c": 6.161}, "sites": [["Pt", "4i", 0, 0.5, 0.2607], ["Ge", "1a", 0, 0, 0], ["Si", "1d", 0.5, 0.5, 0.5]], "relaxed_in": "r²SCAN", "starting_structure": "a calculated one from the Alexandria database"}, "values": {"band_gap_eV": 0.0, "band_gap_with_spin_orbit_eV": null}, "ground_state": {"method": "r²SCAN", "program": "dft", "energy_above_hull_meV_per_atom": 0, "band_gap_eV": 0.0, "band_gap_with_spin_orbit_eV": 0.0, "magnetic_order": "none"}, "notes_on_the_results": {"notes": ["HSE06 with spin–orbit coupling wasn't run, since so plain a metal would have no gap with it either."]}, "run_times": {"this_property": ["HSE06 single point with band energies (6 atoms, 245 k-points, bands at 8 k-points): 22 s on 16 vCPUs (AMD EPYC)."]}}